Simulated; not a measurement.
{"step": "Hf(NH3)Br3* → Hf(HBr)(NH2)Br2*", "face": "HfN(100)", "about": "Part of a network of reactions for the thermal atomic layer deposition of HfN on itself. The slab was cut from the crystal at rev-vdW-DF2's lattice (a = 4.529 Å), and is 6.9 Å thick, with its lowest 50% of atoms held and Hf and N outermost. In rev-vdW-DF2 it had the lowest surface energy of 6 endings with the film's own formula, of 6 low-index faces that aren't polar, each in its smallest cell. In rev-vdW-DF2's tests of this slab with Cl, CO and an adatom, a finer k-mesh than the energies' moved an energy of adsorption by up to 0.02 eV (1.1%), a wider cell (where the site was the same) by 0.01 eV (0.6%), and more held layers by 0.07 eV (3.0%), where the percentages are of those energies' mean size. Its low work function can bring the program's warning of density in the vacuum, but 7.5 Å more vacuum moved the energies of NH₃, NH₂ and Br by at most 0.001 eV (0.1% of their binding). Vibrations are taken on a rigid slab, so by the reduced mass the stretch of a bond to one of its N, other than H's, can be a quarter or more too low.", "method": "Plane-wave PAW DFT in our DFT code. rev-vdW-DF2 made the structures and vibrations, from starts that learned potentials proposed, and r²SCAN+rVV10, optB88-vdW and RPBE are single points on those structures. optB88-vdW is close kin to rev-vdW-DF2, so their agreement shows little, and RPBE has no dispersion, so it binds large fragments too weakly. A star marks what is adsorbed. Each fragment is alone in its cell on a clean face, where a film that grows is crowded and rough. Energies are electronic, with no zero-point energy unless they say so. The slab is Hf40N40, with its lowest 40 atoms held, in a cell of 1.03 nm² by 25 Å, with a dipole correction. Its k-mesh is 2×2 shifted for structures and 3×3 for energies, which are extrapolated from a Gaussian smearing of 0.2 eV. Each energy had a search for lower electronic states. rev-vdW-DF2's also tested for a magnet, and the other methods have spin only where it found one. Wavenumbers are with the slab held still, so by the reduced mass the stretch of a bond to one of its atoms is too low, by up to about half where that atom is much the lighter. Reactants and products are each at their lowest found, and apart, from runs that aren't among those timed here. Atoms count as bonded within 1.22 times the sum of their covalent radii plus 0.1 Å, and hollows of different stacking aren't told apart.", "search": "The learned potential PET-MAD began 36 scans and 80 guesses with the bonds half made, and refined the lowest. DFT tried 1 of the lowest paths, and a lower one may exist. Moves between sites and conformers are taken to be faster than the step. One calculator jumped between all these structures, which is the likely cause of any warning on its trajectory's energy.", "known_errors": ["Against 15 barriers of small molecules on Ru, Rh, Ir and NiAl, derived from measurements (three are those of functionals that match molecular beams, one of them RPBE), the mean absolute error was 0.41 eV (46% of the mean size) in rev-vdW-DF2, 0.50 (55%) in r²SCAN+rVV10, 0.35 (39%) in optB88-vdW and 0.16 (18%) in RPBE. On average rev-vdW-DF2 put the 7 from the gas 0.56 eV (77%) too low, the 5 splittings on the surface 0.29 eV (31%) too low and the 3 recombinations 0.28 eV (22%) too high. In rev-vdW-DF2, 29 differences between them of over 0.2 eV (0.87 on average) were 58% off, and 86% had the right sign. So rev-vdW-DF2 missed our pass mark (0.2 eV and 25%, with differences under 50% off and 85% right in sign). RPBE met it. Trends between faces are barely tested. No measured case had a halogen, a precursor or a large ligand, or was on Mo or a silicide.", "In all 26 whole reactions that were checked against tabulated enthalpies (of metal halides, carbonyls and RuO₄), all four methods put the way from the gaseous precursor to the film too far uphill, by a mean 1.6 to 1.9 eV a molecule (47% to 57% of the mean size). Their spread doesn't show this error, and how it's shared among the steps is unknown.", "A random 162 steps were searched again on PET-MAD alone, about three times as hard and from another seed. In rev-vdW-DF2 its top was over 0.1 eV lower (about 14% of a typical barrier) in 24, and that much higher in 11. Only 10 of the lower ones were converged saddles that lead to the products, and those were at most 0.5 eV lower.", "As a test of the program alone, VASP made r²SCAN+rVV10 single points on the same structures for 1099 steps of smaller fragments without spin. Its barriers differed from our DFT code's by a mean 0.004 eV (0.6% of their mean size), and by at most 0.03."], "outcome": "The top is a saddle that was converged on DFT's forces, with a negative curvature along its mode. DFT relaxations from its two sides gave the structures before and after it. Those could stop at 0.05 eV/Å, so either may be a shelf and no true minimum.", "top_above_the_reactants_eV": {"rev-vdW-DF2": 1.67, "r²SCAN+rVV10": 1.73, "optB88-vdW": 1.68, "RPBE": 1.63, "range": "0.10 eV, 6% of their mean size (0.06 eV without RPBE)"}, "reaction_energy_eV": {"rev-vdW-DF2": 1.13, "r²SCAN+rVV10": 1.07, "optB88-vdW": 1.1, "RPBE": 1.24, "range": "0.17 eV, 15% of their mean size (0.06 eV without RPBE)", "signs": "agree"}, "rates": {"about": "By transition-state theory, at kT/h over the highest in free energy of the top and the two sides, with no tunnelling, diffusion or count of equivalent paths. Where two fragments meet, a constant is per site, and is to be multiplied by both coverages. The adsorbate's atoms vibrate harmonically on a rigid slab, with imaginary modes and those under 50 cm⁻¹ raised to that, which understates the entropy of what is loosely bound.", "°C": [200, 300, 400], "forward": {"rev-vdW-DF2_zero_point_change_to_the_top_eV": -0.17, "rev-vdW-DF2_prefactor_over_the_top_at_300_°C_per_s": "4.8e+12", "log10_rate_constant_per_s": {"rev-vdW-DF2": [-3.3, -0.5, 1.5], "r²SCAN+rVV10": [-3.9, -1.0, 1.1], "optB88-vdW": [-3.4, -0.5, 1.5], "RPBE": [-2.9, -0.2, 1.8], "range": [1.0, 0.8, 0.7], "range_without_RPBE": [0.6, 0.5, 0.4]}}, "backward": {"rev-vdW-DF2_zero_point_change_to_the_top_eV": 0.08, "rev-vdW-DF2_prefactor_over_the_top_at_300_°C_per_s": "7.1e+12", "log10_rate_constant_per_s": {"rev-vdW-DF2": [6.3, 7.4, 8.2], "r²SCAN+rVV10": [5.1, 6.4, 7.4], "optB88-vdW": [5.9, 7.1, 7.9], "RPBE": [7.9, 8.7, 9.3], "range": [2.8, 2.3, 1.9], "range_without_RPBE": [1.2, 1.0, 0.8]}}}, "in_rev-vdW-DF2": {"apart": {"Hf(NH3)Br3*": "Hf to 4 Hf and 1 N; Br to 1 Hf (×3)", "Hf(HBr)(NH2)Br2*": "Hf to 4 Hf and 1 N; Br to 1 Hf (×3); N to 1 Hf"}, "along_the_path": {"before": {"eV_against_the_top_on_the_structures_mesh": -1.39, "parting_N5–H8_Å": 1.03, "forming_Br3–H8_Å": 3.0, "bonded": "Hf to 4 Hf and 1 N; Br to 1 Hf (×3); N to 1 Hf"}, "top": {"eV_against_the_top_on_the_structures_mesh": 0.0, "parting_N5–H8_Å": 2.19, "forming_Br3–H8_Å": 1.46, "bonded": "Hf to 4 Hf and 1 N; Br to 1 Hf (×2); N to 1 Hf"}, "after": {"eV_against_the_top_on_the_structures_mesh": -0.06, "parting_N5–H8_Å": 3.15, "forming_Br3–H8_Å": 1.45, "bonded": "Hf to 4 Hf and 1 N; Br to 1 Hf (×2); N to 1 Hf"}}, "at_the_top": {"bonds_to_the_slab_Å": {"Hf1–N(s)": [2.11], "Hf1–Hf(s)": [3.08, 3.14, 3.15, 3.23], "Br2–Hf(s)": [2.78], "Br4–Hf(s)": [2.78], "N5–Hf(s)": [2.31]}, "own_bonds_Å": {"Hf1–Br2": 2.75, "Hf1–Br3": 2.99, "Hf1–Br4": 2.67, "Hf1–N5": 2.21, "N5–H6": 1.03, "N5–H7": 1.03, "Br3–H8": 1.46}, "bader_charge_e": -0.52, "bader_charges_e": {"Hf1": 1.52, "Br2": -0.69, "Br3": -0.19, "Br4": -0.69, "N5": -1.32, "H6": 0.33, "H7": 0.34, "H8": 0.17}, "work_function_eV": {"clean": 2.87, "with_it": 3.14}, "d_band_centre_of_the_bonded_atoms_when_clean_eV": 1.44, "moment_of_the_cell_μB": 0.55, "largest_move_of_a_slab_atom_Å": 0.14, "wavenumbers_cm-1": "313i 23 44 47 55 68 78 78 105 117 140 147 154 182 269 357 444 513 661 702 1455 2261 3305 3383", "structure_Å": "Hf1 0.00 0.00 2.12; Br2 1.34 2.32 2.74; Br3 -0.01 -0.80 5.00; Br4 -2.34 1.12 2.73; N5 1.97 -0.99 2.29; H6 2.05 -1.99 2.51; H7 2.78 -0.50 2.71; H8 1.25 -1.15 4.35; Hf(s) 1.08 2.16 -0.02; Hf(s) 2.10 -0.94 -0.01; Hf(s) -2.01 1.12 -0.03; Hf(s) -0.99 -1.99 -0.02; N(s) 0.06 0.09 0.01"}}, "doubts": ["Some of these results are doubtful; see the notes after them."], "notes_on_the_results": {"doubts": ["Hf(HBr)(NH2)Br2* has a force of 0.36 eV/Å in the run that gave its energy."]}, "run_times": ["a search for a fragment's poses with the learned potential PET-MAD (88 atoms): 472 s on 16 vCPUs (AMD EPYC).", "a search for a step's saddles with the learned potential PET-MAD (88 atoms): 3,260 s on 16 vCPUs (AMD EPYC).", "rev-vdW-DF2 search for a saddle and its ends in our DFT code, with the learned potential PET-MAD choosing the steps (88 atoms): 3,562 s on 16 vCPUs (AMD EPYC).", "rev-vdW-DF2 relaxation of a slab in our DFT code (80 atoms): 41 s on 16 vCPUs (AMD EPYC).", "rev-vdW-DF2 single point on a slab in our DFT code, with a search for lower electronic states, 3 runs (80 to 88 atoms): 50 to 641 s each on 16 vCPUs (AMD EPYC, Intel Xeon).", "r²SCAN+rVV10 single point on a slab in our DFT code, with a search for lower electronic states, 2 runs (80 to 88 atoms): 185 to 1,113 s each on 16 vCPUs (AMD EPYC).", "optB88-vdW single point on a slab in our DFT code, with a search for lower electronic states, 2 runs (80 to 88 atoms): 68 to 726 s each on 16 vCPUs (AMD EPYC).", "RPBE single point on a slab in our DFT code, with a search for lower electronic states, 2 runs (80 to 88 atoms): 60 to 435 s each on 16 vCPUs (AMD EPYC).", "rev-vdW-DF2 force constants of an adsorbate by finite differences in our DFT code, 2 runs (88 atoms): 668 to 739 s each on 16 vCPUs (AMD EPYC)."]}